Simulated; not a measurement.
{"formula": "La2Zr2O7", "space_group": "Fd-3m", "property": "the elastic constants, and the bulk, shear and Young's moduli", "method": {"name": "small strains, starting from the crystal as relaxed in r²SCAN+D3", "program": "our DFT code", "run_in": "r²SCAN+D3", "as_run": ["Our DFT code strained the relaxed crystal, in r²SCAN+D3."], "in_general": "The cell is strained slightly along each independent direction, its atoms are relaxed, and the elastic constants are read from the stresses, in the ground state's own method and magnetic order. The moduli are Hill's means for a dense polycrystal at 0 K. They say how a perfect crystal gives at first, and nothing of when it yields or breaks. Our DFT code, VASP or ABINIT gives the forces and stresses, and our own scripts fit the constants to them. Outside our DFT code they also relax the atoms, and they correct VASP's stress for its cutoff."}, "notes": ["Our DFT code strained the relaxed crystal, in r²SCAN+D3."], "structure": {"origin_choice": 2, "cell": {"a": 10.786}, "sites": [["La", "16c", 0, 0, 0], ["Zr", "16d", 0.5, 0.5, 0.5], ["O", "8a", 0.125, 0.125, 0.125], ["O", "48f", 0.4182, 0.125, 0.125]], "relaxed_in": "r²SCAN+D3", "starting_structure": "a measured one from the Crystallography Open Database"}, "values": {"bulk_modulus_in_GPa": 173, "shear_modulus_in_GPa": 90, "Young's_modulus_in_GPa": 231}, "notes_on_the_results": {"notes": ["Elastic constants in GPa (atoms relaxed under strains of about 1%): C₁₁ = 285, C₁₂ = 116, C₄₄ = 94.8.", "A polycrystal, by Hill's mean: bulk modulus 173 GPa, shear modulus 90.5 GPa, Young's modulus 231 GPa, Poisson's ratio 0.28."]}, "run_times": {"this_calculation": ["Our DFT code, r²SCAN+D3 relaxation in a fixed cell for the elastic constants, 2 runs (22 atoms, 4×4×4 k-mesh, 3 steps): 10 to 14 s each on 16 vCPUs (AMD EPYC)."]}}